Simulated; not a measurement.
{"formula": "Ga2SiS", "space_group": "I-42d", "property": "self-trapping of a carrier as a small polaron", "of": {"carrier": "hole"}, "method": {"name": "r²SCAN supercell at one k-point, searched from several distortions in PBEsol, with the carrier's self-interaction avoided by taking its energy from an orbital of the distorted, neutral cell and its forces from a run with a twentieth of it", "program": "VASP 6.6.1, with our DFT code for the permittivities", "known_error": "In 34 cases in oxides and halides, of which only three were free holes, it agreed with measurement on whether a carrier traps itself."}, "notes": ["A starting distortion around a single atom was calculated for Ga, Si and S.", "The remaining notes are on the crystal's structure and ground state.", "The gap in r²SCAN is typically 20 to 30% too narrow, by our tests."], "values": {"trapping_energy_eV": 0.0}, "structure": {"cell": {"a": 5.536, "c": 11.236}, "sites": [["Ga", "8d", 0.2392, 0.25, 0.125], ["Si", "4a", 0, 0, 0], ["S", "4b", 0, 0, 0.5]], "relaxed_in": "r²SCAN", "starting_structure": "a calculated one from the Alexandria database"}, "ground_state": {"method": "r²SCAN", "program": "our DFT code", "energy_above_hull_meV_per_atom": 51, "magnetic_order": "none"}, "notes_on_the_results": {"notes": ["The supercell has 48 atoms, and its images lie 10.4 Å apart. In that cell, at one mean-value k-point, away from Γ, VASP relaxed five starting distortions with PBEsol, in which none bound the hole, and then the likeliest of them with r²SCAN. In r²SCAN, at that k-point, the undistorted cell's highest filled orbital is 43% on Ga, 33% on Si and 24% on S, counting only what lies within spheres about the atoms.", "No self-trapped hole was found. From the likeliest starting structure it spread too far to count as localised in both functionals, even when the forces that it exerts on the atoms were artificially increased. So the trapping energy is given as 0. A large polaron, wider than the cell, isn't ruled out."]}, "run_times": {"this_property": ["Our DFT code, r²SCAN single point (8 atoms, 75 k-points): 6 s on 4 vCPUs (AMD EPYC).", "Our DFT code, r²SCAN DFPT Γ-point phonons, permittivity and Born charges with their ground state (8 atoms, 5×5×5 k-mesh, 9×9×9 k-mesh for the density and further k-points of its own for the field's response): 46 s on 16 vCPUs (AMD EPYC).", "pydefect, finite-size charge corrections: 2 s on 4 vCPUs (Intel Xeon)."]}}